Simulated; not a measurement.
{"formula": "C4H10DyN3O12", "space_group": "P-1", "property": "Bader charges", "method": {"name": "r²SCAN+rVV10, with Bader's analysis of the density", "program": "our DFT code", "known_error": "In our tests on ten compounds of lanthanides with 4f in the core, our DFT code's charge on the lanthanide was 0.03 to 0.08 e higher than VASP's, and no other element's differed by more."}, "notes": ["Sites are numbered by element in the order of the structure's list, and are given only where an element's atoms differ by 0.05 e or more.", "A Bader charge is not an oxidation state: in a salt it's usually smaller, and in an alloy it also counts how the atoms share the space.", "Our own script averages the atoms' charges, and gives any maximum of the density on a bond between two like atoms of a non-metal or metalloid to those atoms.", "The remaining notes are on the crystal's structure and ground state.", "Dy is calculated as trivalent, with its 4f electrons held in the core, so their moment and levels are left out. Its PAW file is pslibrary's, regenerated with an added f projector that was set by agreement with VASP.", "The gap in r²SCAN+rVV10 is usually too narrow, but the 4f levels that are left out, above all Pr's and Tb's, can really lie inside a wide gap, and make the real one narrower still."], "values": {"mean_charges_e": {"Dy": 2.33, "C": 1.02, "O": -0.93, "N": 0.22, "H": 0.41}, "charges_of_unlike_sites_e": {"C1": 1.78, "C2": 1.79, "C3": 0.26, "C4": 0.25, "O1": -1.3, "O2": -1.3, "O3": -1.3, "O4": -1.29, "O5": -0.58, "O6": -0.56, "O7": -0.54, "O8": -1.25, "O9": -1.24, "O10": -0.67, "O11": -0.52, "O12": -0.56, "N1": -1.13, "N2": 0.89, "N3": 0.89, "H1": 0.12, "H2": 0.11, "H3": 0.12, "H4": 0.16, "H5": 0.63, "H6": 0.63, "H7": 0.51, "H8": 0.51, "H9": 0.64, "H10": 0.64}, "mean_basin_volumes_Å3": {"Dy": 12.9, "C": 6.4, "O": 15.6, "N": 7.3, "H": 3.3}}, "structure": {"cell": {"a": 7.871, "b": 8.675, "c": 9.564, "alpha": 66.84, "beta": 89.26, "gamma": 71.39}, "sites": [["Dy", "2i", 0.0909, 0.4798, 0.2567], ["C", "2i", 0.0968, 0.7416, 0.4406], ["C", "2i", 0.1117, 0.1908, 0.0881], ["C", "2i", 0.1715, 0.8892, 0.4195], ["C", "2i", 0.195, -0.0086, 0.1414], ["O", "2i", 0.0145, 0.2791, 0.465], ["O", "2i", 0.0173, 0.2708, 0.9597], ["O", "2i", 0.1422, 0.2614, 0.1723], ["O", "2i", 0.1539, 0.6502, 0.3648], ["O", "2i", 0.205, 0.3439, 0.6958], ["O", "2i", 0.2133, 0.5057, 0.8167], ["O", "2i", 0.2648, 0.8293, 0.8188], ["O", "2i", 0.3394, 0.5133, 0.1199], ["O", "2i", 0.3638, 0.2909, 0.4231], ["O", "2i", 0.4349, 0.9572, 0.6684], ["O", "2i", 0.4716, 0.8917, 0.9124], ["O", "2i", 0.4555, 0.387, 0.7323], ["N", "2i", 0.2928, 0.9066, 0.2989], ["N", "2i", 0.2938, 0.4106, 0.7493], ["N", "2i", 0.3894, 0.8907, 0.8039], ["H", "2i", 0.0623, 1.0166, 0.3869], ["H", "2i", 0.0911, 0.934, 0.1384], ["H", "2i", 0.2459, 0.86, 0.5278], ["H", "2i", 0.2912, 0.9621, 0.0643], ["H", "2i", 0.3098, 0.6033, 0.0146], ["H", "2i", 0.3367, 0.2224, 0.5233], ["H", "2i", 0.3725, 0.9796, 0.3056], ["H", "2i", 0.3824, 0.7824, 0.3155], ["H", "2i", 0.43, 0.5384, 0.1685], ["H", "2i", 0.4413, 0.2018, 0.3889]], "relaxed_in": "r²SCAN+rVV10", "starting_structure": "a measured one from the Crystallography Open Database"}, "ground_state": {"method": "r²SCAN+rVV10", "program": "our DFT code", "energy_above_hull_meV_per_atom": 349, "magnetic_order_without_4f_moments": "none"}, "notes_on_the_results": {"notes": ["The remaining notes are on the crystal's structure and ground state.", "Its volume ends 5% smaller than in the measured structure from which it began. The calculation leaves out thermal and zero-point expansion."]}, "run_times": {"this_property": ["Our DFT code, r²SCAN+rVV10 single point with Bader charges (60 atoms, 72 k-points): 63 s on 16 vCPUs (AMD EPYC)."]}}